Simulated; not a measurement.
{"formula": "Ba2CuZn7", "space_group": "P-4m2", "property": "relaxed structure and formation energy", "method": {"name": "r²SCAN", "program": "dft", "known_error": "On alloys and other crystals with few anions or none in our tests, it missed measured formation enthalpies by 0.05 eV per atom and volumes by 1.5% on average. Its competing phases and elements may have used any of our builds. Put on one zero, their energies agreed within 0.13 meV per atom in nine of ten, but about one magnetic run in fifty ended in another state."}, "notes": ["A learned potential took the relaxation's first steps, and DFT finished it. No distortion of lower symmetry was looked for, except any that an order of spins or orbitals brings, so the crystal may be unstable against one.", "The hull is built from a list of measured and predicted phases of these elements, in the same method. Most of those were relaxed by a learned potential and then loosely by DFT, which in a few left the potential's cell as it was.", "In our tests the cohesive energies of 22 transition metals missed by 0.4 eV per atom on average, and a compound carries its elements' errors in proportion.", "The states at the Fermi level are averaged over about 0.1 eV.", "A label such as Zn1 counts that element's sites, in the structure's order.", "The formation energy is relative to bcc Ba, fcc Cu and hcp Zn.", "Our list of phases has no other structure of this formula, so none was compared."], "values": {"formation_energy_eV_per_atom": -0.163, "energy_above_hull_meV_per_atom": 71, "cohesive_energy_eV_per_atom": 1.99, "band_gap_eV": 0.0, "states_at_fermi_level_per_eV_per_atom": 0.55, "unenhanced_sommerfeld_coefficient_mJ_per_K2_per_mol_of_atoms": 1.3, "density_g_per_cm3": 6.11, "volume_Å3_per_atom": 21.62, "magnetic_order": "none", "dimensions_of_bonding": 3, "is_polar": false, "nearest_neighbours_Å": {"Cu–Zn": 2.53, "Zn–Zn": 2.53, "Ba–Cu": 3.46}, "neighbours": {"Ba": "2 Cu at 3.46 Å and 14 Zn at 3.46 to 3.53 Å", "Cu": "4 Zn at 2.53 Å and 4 Ba at 3.46 Å [4 more Zn at 3.18 Å]", "Zn1": "4 Zn at 2.53 Å, 4 Cu at 3.18 Å and 4 Ba at 3.46 Å", "Zn2 and Zn3": "8 Zn (4 at 2.59 and 4 at 3.18 Å) and 4 Ba at 3.53 Å", "Zn4": "5 Zn (4 at 2.59 and 1 at 2.91 Å) and 4 Ba at 3.49 Å", "Zn5": "2 Cu at 2.53 Å, 3 Zn (2 at 2.53 and 1 at 2.91 Å) and 4 Ba at 3.50 Å"}, "lowest_mixture_of_other_formulas": [{"formula": "BaZn5", "space_group": "Cmcm", "share_of_atoms": 0.6, "formation_energy_eV_per_atom": -0.26, "structure_is_from": "the Materials Project"}, {"formula": "BaCuZn2", "space_group": "P2_1/m", "share_of_atoms": 0.4, "formation_energy_eV_per_atom": -0.194, "structure_is_from": "Alexandria"}], "energy_above_that_mixture_meV_per_atom": 71}, "structure": {"cell": {"a": 4.491, "c": 10.719}, "sites": [["Ba", "2g", 0, 0.5, 0.2454], ["Cu", "1a", 0, 0, 0], ["Zn", "1b", 0.5, 0.5, 0], ["Zn", "1c", 0.5, 0.5, 0.5], ["Zn", "1d", 0, 0, 0.5], ["Zn", "2g", 0, 0.5, 0.6196], ["Zn", "2g", 0, 0.5, 0.891]], "relaxed_in": "r²SCAN", "before_relaxation": {"source": "a calculated one from the Alexandria database", "space_group": "P-4m2", "cell": {"a": 4.506, "c": 11.035}, "sites": [["Ba", "2g", 0, 0.5, 0.2462], ["Cu", "1a", 0, 0, 0], ["Zn", "1b", 0.5, 0.5, 0], ["Zn", "1c", 0.5, 0.5, 0.5], ["Zn", "1d", 0, 0, 0.5], ["Zn", "2g", 0, 0.5, 0.6271], ["Zn", "2g", 0, 0.5, 0.885]]}}, "notes_on_the_results": {"notes": ["No lower state came from starting with parallel spins."]}, "run_times": {"relaxation_and_ground_state": ["The learned potential PET-MAD, first guess at the structure, which DFT may not use (10 atoms): 10 s on 4 vCPUs (AMD EPYC).", "r²SCAN single point, 5 runs (10 atoms): from 13 s (144 k-points, light settings) to 36 s (75 k-points, spin-polarised) on 4 vCPUs (AMD EPYC), summing to 2.2 min.", "r²SCAN relaxation, 2 runs (10 atoms): 11 s (196 k-points, 6 steps) and 16 s (192 k-points, 9 steps) on 16 vCPUs (AMD EPYC).", "r²SCAN single point with band energies (10 atoms, 196 k-points, bands at 121 k-points): 18 s on 16 vCPUs (AMD EPYC).", "Together these used 22 vCPU-minutes."]}}